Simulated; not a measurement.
{"formula": "La2Pd6GaSi", "space_group": "Pmmn", "property": "electric field gradients and quadrupole couplings", "method": {"name": "r²SCAN", "program": "our DFT code", "known_error": "In our tests on 74 crystals, 83 quadrupole couplings of various elements lay typically 10% from the measured ones, and within 25% four times in five, though small ones can be far off."}, "notes": ["The gradients are for atoms at rest. Vzz is the tensor's principal value of largest size. A coupling is the size of eQVzz/h, for the isotope's tabulated quadrupole moment Q (Stone, IAEA, INDC(NDS)-0833, 2021). A site's number counts its element's sites in the structure's order."], "caution": "Some of these results are doubtful; see the notes after them.", "structure": {"origin_choice": 2, "cell": {"a": 5.557, "b": 8.768, "c": 8.147}, "sites": [["La", "4e", 0.25, 0.5043, 0.2283], ["Pd", "4e", 0.25, 0.5008, 0.6091], ["Pd", "4f", 0.0017, 0.25, 0.5026], ["Pd", "4f", 0.5005, 0.25, 0.0205], ["Ga", "2a", 0.25, 0.25, 0.7667], ["Si", "2b", 0.25, 0.75, 0.7411]], "relaxed_in": "r²SCAN", "starting_structure": "a calculated one from the Alexandria database"}, "values": {"sites": {"La": {"Vzz_1e21_V_per_m2": 2.85, "asymmetry": 0.24, "isotope": "139La", "quadrupole_coupling_size_MHz": 14.2, "highest_NQR_line_MHz": 3.03}, "Pd1": {"Vzz_1e21_V_per_m2": -12.2, "asymmetry": 0.45, "isotope": "105Pd", "quadrupole_coupling_size_MHz": 194, "highest_NQR_line_MHz": 56.2}, "Pd2": {"Vzz_1e21_V_per_m2": 8.09, "asymmetry": 0.57, "isotope": "105Pd", "quadrupole_coupling_size_MHz": 129, "highest_NQR_line_MHz": 36.7}, "Pd3": {"Vzz_1e21_V_per_m2": -14.9, "asymmetry": 0.72, "isotope": "105Pd", "quadrupole_coupling_size_MHz": 238, "highest_NQR_line_MHz": 65.9}, "Ga": {"Vzz_1e21_V_per_m2": -8.17, "asymmetry": 0.21, "Vzz_axis": "along c", "isotope": "69Ga", "quadrupole_coupling_size_MHz": 33.8, "highest_NQR_line_MHz": 17.0}, "Si": {"Vzz_1e21_V_per_m2": -2.24, "asymmetry": 0.27}}}, "ground_state": {"method": "r²SCAN", "program": "our DFT code", "energy_above_hull_meV_per_atom": 53, "magnetic_order": "none"}, "notes_on_the_results": {"notes": ["By Löwdin's projections, Ga's p orbital along the axis of Vzz holds 0.95 electrons, and the two across it 0.75 each on average. These counts move charge from anions to cations, so they compare only between sites with like neighbours, and to about 0.03 electron. In our tests an imbalance of under 0.2 electron followed the gradient poorly.", "The gradient at Pd1, Pd2 and Pd3 is what is left of large parts that cancel. In our repeats of gradients over 0.3 × 10²¹ V/m² that passed our other checks, our DFT code's and VASP's sizes differed by over a quarter at 3 of 36 sites of Pd and 12 of 55 of Pt.", "At La, Pd1, Pd2, Pd3 and Si, a coarser mesh of k-points may change the gradient by up to a quarter, or by 0.04 × 10²¹ V/m² where it is small."]}, "run_times": {"this_property": ["Our DFT code, r²SCAN single point with electric field gradients, 2 runs (20 atoms): 42 s (250 k-points) and 57 s (480 k-points) on 16 vCPUs (Intel Xeon).", "Our DFT code, r²SCAN single point (20 atoms, 250 k-points): 57 s on 16 vCPUs (Intel Xeon).", "Together these used 42 vCPU-minutes."]}}